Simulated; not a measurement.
{"formula": "ZnAlPSe", "space_group": "R3m", "property": "point defect", "of": {"defect": "N on Se's site"}, "method": {"name": "r²SCAN supercell at one k-point, searched from several starting structures in PBEsol, corrected for its size, and set against HSE06's band edges", "program": "VASP 6.6.1, with our DFT code for the band edges and the permittivity, and pydefect 0.10.1 for the correction", "known_error": "Twenty-four acceptors' levels were 0.26 eV from measured ones on average, and mostly too deep; formation energies were 0.5 eV off for Schottky and Frenkel pairs, nearly all in halides, and a like calculation of neutral oxygen vacancies was 0.8 eV off."}, "notes": ["Charges from +1 to −1 were calculated, in a supercell of 48 atoms whose images lie 10.4 Å apart. There, at one mean-value k-point, away from Γ, VASP relaxed ten defect structures with PBEsol, and then, with r²SCAN, the best at each charge that the defect held. A relaxation stops, often at its first step in the second functional, once it is predicted to gain under 4 meV more in the first or 8 meV in the second, and that gain is counted. One that runs out of steps may have up to 50 meV left. The size correction (after Kumagai and Oba) uses a static permittivity of 9.4 to 9.6 by axis.", "N₂ is taken as no richer than at 1000 K and 1 bar, and all else is at 0 K.", "The remaining notes are on the crystal's structure and ground state.", "The gap in r²SCAN is typically 20 to 30% too narrow, by our tests."], "caution": "Some of these results are doubtful; see the notes after them.", "values": {"host_band_gap_eV": 2.91, "stable_charges": [0, -1], "transition_levels": [{"charges": "0/-1", "above_valence_band_eV": 0.09, "below_conduction_band_eV": 2.82, "kind": "shallow acceptor"}], "formation_energy_with_fermi_level_at_valence_band_top_eV": {"0": 3.42, "-1": 3.52}, "formation_energy_with_fermi_level_in_mid_gap_eV": 2.06, "growth_for_these_energies": {"favours_the_defect": "most", "chemical_potentials_from_elements_at_0_K_eV": {"N": -2.17, "Se": -1.51}, "in_equilibrium_with": ["the phases into which the crystal would decompose, in its place", "solid AlP from the Materials Project", "solid ZnSe from the Materials Project", "solid AlN from the Materials Project", "solid ZnP₂ from the Materials Project", "solid Zn₃P₂ from the Materials Project"]}}, "structure": {"cell": {"a": 3.924, "c": 19.337}, "sites": [["Zn", "3a", 0, 0, 0], ["Al", "3a", 0, 0, 0.4908], ["P", "3a", 0, 0, 0.1207], ["Se", "3a", 0, 0, 0.617]], "relaxed_in": "r²SCAN", "starting_structure": "a calculated one, made by putting other elements into a structure from the Materials Project or the Crystallography Open Database and relaxing it with the learned potential PET-OMat"}, "ground_state": {"method": "r²SCAN", "program": "our DFT code", "energy_above_hull_meV_per_atom": 9, "magnetic_order": "none"}, "notes_on_the_results": {"notes": ["Aligned by the mean electrostatic potential, HSE06's valence-band top lies 0.33 eV below r²SCAN's, and its conduction-band bottom 0.10 eV above r²SCAN's, whose gap is 2.49 eV with the supercell's settings. Unless it is said below, a deep level stays put while those edges move, so its depth changes by that edge's shift.", "The level (0/−1) is shallow: no deeper state of its hole was found by a search that began in PBEsol, and a hydrogen-like model with a calculated band mass of 0.62 free-electron masses binds it by roughly 0.094 eV.", "At a charge of −1, it has 1 Al at 1.87 Å and 3 Zn at 2.01 Å, where Se had 1 Al at 2.44 Å and 3 Zn at 2.46 Å.", "These energies put the crystal 9 meV per atom above its competing phases of other formulas, which is within the functional's error, so it is taken as level with them, which narrows the chemical potentials' range or fixes them.", "With the Fermi level at the valence-band top, the formation energy is 4.39 eV at a charge of +1. By these runs that charge is never stable, and in a larger cell the defect may not keep it.", "Only the nearest neighbours are listed, so longer bonds may be left out. HSE06 often makes so wide a gap too narrow, by a few tenths of an eV or, in the widest, by over 2 eV, so levels may lie further from one edge or both than is given, and one just inside the true gap may be missed. The edges' error also passes into the formation energies of charged states, and of those with a shallow or localised carrier."]}, "run_times": {"this_property": ["Our DFT code, r²SCAN single point (4 atoms, 108 k-points): 4 s on 4 vCPUs (Intel Xeon 6975P-C).", "Our DFT code, HSE06 single point (4 atoms, 108 k-points): 13 s on 16 vCPUs (AMD EPYC).", "Our DFT code, r²SCAN single point with band energies (4 atoms, 256 k-points, bands at 4 k-points): 7 s on 4 vCPUs (AMD EPYC).", "Our DFT code, r²SCAN DFPT Γ-point phonons, permittivity and Born charges with their ground state (4 atoms, 196 k-points, further k-points of its own for the field's response): 34 s on 4 vCPUs (AMD EPYC).", "pydefect, finite-size charge corrections, 9 runs: 2 s each on 4 vCPUs (AMD EPYC), summing to 18 s.", "Its runs, timed or not, include those on the perfect crystal, and any on an element, but not those behind its hull of competing phases."]}}